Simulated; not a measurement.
{"property": "XPS core-level shifts at a defect", "host": "bixbyite Sc₂O₃", "formula": "Sc2O3", "space_group": "Ia-3", "defect": "N on a site of O next to a vacancy of Sc", "symbol": "N_O–v_Sc(+2)", "charge": 2, "series": ["Core-level shifts of the host's atoms around a guest on a site of O next to a vacancy of Sc in bixbyite Sc₂O₃"], "method": "Every value is calculated by DFT, and not measured, in the plane-wave PAW program VASP 6.6.1. The cell has 160 sites, on a lattice from r²SCAN in our DFT code, with one mean-value k-point, a cutoff of 410 eV and the PAW files N, O and Sc_sv. The start is the lowest state of this charge in an earlier search of many sites, shapes and spins, in r²SCAN and HSE06. Its relaxation is in the meta-GGA r²SCAN, as a closed shell. That state's bonds, charges and core levels are used to choose at most three atoms, within 5.5 Å of the defect. On that structure, r²SCAN, the screened hybrid HSE06 and the GGA PBEsol give each one's binding energy as the difference of two total energies (ΔSCF), without and with a whole core hole. Its electron leaves the cell, the valence electrons relax, and the atoms and the other core electrons are held. The hole has no spin, and there is no spin–orbit coupling. Such an energy holds a constant of the PAW file, so only its shift is given, from a reference in the same supercell. Our own code aligns each cell with the perfect one by its far atoms' core levels, and takes out the potential of a charged defect's images, as Kumagai and Oba's point charges (Phys. Rev. B 89, 195205) in the crystal's calculated static permittivity. Bader charges are from critic2, with the smooth valence density summed in the whole density's basins, so they can differ from all-electron ones. The warm-ups start from neutral atoms' density, which in a charged cell draws a harmless warning from VASP's mixer (BRMIX).", "definitions": "A positive shift is to a higher binding energy. It's that between two peaks of one sample, with one Fermi level, in the limit of few defects. A defect that moves the Fermi level also moves all the peaks together, which isn't counted. A charged defect's own potential is counted, with no screening by free carriers or by a nearby defect of the other sign. The initial-state part is from the Kohn–Sham core level in the ground state, and the screening part is the rest, which is negative where the electrons screen the hole better than at the reference. The final state is the one that an SCF with a closed shell reached, and there are no satellites, widths or intensities. Few atoms lie beside a dilute defect, so a shift doesn't show that its peak could be seen. A small v is a vacancy.", "lab_check": "This method missed its lab check, whose mark was a mean miss of 25%. On 36 shifts of a host's atom with one or two known bonds changed, r²SCAN's mean miss was 0.63 eV, or 56% of the measured shifts' mean size (59% in HSE06 and 52% in PBEsol). Of the 34 that were measured at 0.3 eV or more, it gave 33 the right sign and 1 almost no shift, but it gave the smaller shift of Si–H in silicon the wrong sign. All are lines of O, C, Si, Ge or As, so no metal's line was checked, and none was measured at a lone defect in a bulk crystal. They are of the same bond at a surface, at an interface or in a film, where its strain, screening and charge differ. Our shift was too large in 13 of the 14 where our defect was charged (mostly O–H), and too small in 15 of the 22 where it was neutral. On 6 shifts between two forms of a guest, mostly in heavily doped or implanted samples, r²SCAN's mean miss was 2.55 eV (89%), with every sign right. Most of that miss is from two shifts in SiO₂ between forms of opposite charge, which it made about 2.5 times too large.", "known_error": "In our tests in r²SCAN, a cell about twice as large moved 35 shifts at 16 charged defects by a mean 0.02 eV (1.5% of their mean size) and at most 0.08, and 12 shifts at 6 neutral ones by a mean 0.04 eV (6%) and at most 0.15, at a deep defect in silicon. A cutoff of 600 eV with harder PAW files for the light elements moved 20 shifts by a mean 0.01 eV (0.7%). Like atoms' core levels in the perfect cells differ by up to 0.04 eV, and mostly by under 0.01, so a shift of under 0.1 eV means little. Searching 61 defects again, with three times the random moves, found a lower state at 7 of their 183 stable charges (4%).", "lines": [{"line": "N 1s", "atom": "N1", "which": "the defect's own N", "neighbours_in_r²SCAN": "2 O at 1.27 to 1.28 Å", "Bader_charge_in_r²SCAN_e": 0.61, "against": "the line of N_O(-1) in the same crystal", "no_value": {"r²SCAN": "With the core hole, the far atoms feel about half of the usual charge or less, by a rough test of ours. So unless a filled defect level is only polarised, the valence band may have given the defect much of an electron, leaving a hole spread over the cell, whose energy this cell can't give."}}, {"line": "O 1s", "atom": "O2", "which": "the O whose bonds the defect changes most, or one of several such, which is on or near a site of its own, 1.3 Å from the nearest part of the defect", "neighbours_in_r²SCAN": "1 N at 1.27 Å and 3 Sc at 2.33 to 2.53 Å", "Bader_charge_in_r²SCAN_e": -0.75, "against": "the line of O in the perfect crystal", "note": "With the hole the lowest empty level lies only 0.07 eV in r²SCAN and 0.07 eV in PBEsol above the highest filled one, at this k-point, and the far atoms feel only part of the charge that they do of a hole in the perfect crystal (56% in r²SCAN and 53% in PBEsol). So some charge may have fallen towards that hole, or another final state may lie close by, and this shift is less sure.", "shift_eV": {"r²SCAN": 4.26, "HSE06": 4.65, "PBEsol": 3.97}, "agreement_between_methods": "The three methods agree on the sign. They span 0.68 eV, or 16% of their mean size.", "parts_in_r²SCAN_eV": {"initial_state": 4.18, "screening": 0.08}, "alignment_and_images_included_in_r²SCAN_eV": 0.31, "reference_sites_in_r²SCAN": [{"neighbours": "4 Sc at 2.08 to 2.16 Å", "Bader_charge_e": -1.38}]}, {"line": "Sc 2p", "atom": "Sc5", "which": "the Sc whose bonds the defect changes most, or one of several such, which is on or near a site of its own, 2.3 Å from the nearest part of the defect", "neighbours_in_r²SCAN": "5 O at 2.01 to 2.11 Å", "Bader_charge_in_r²SCAN_e": 2.02, "against": "the line of Sc on the same kind of site in the perfect crystal", "shift_eV": {"r²SCAN": 0.48, "HSE06": 0.53, "PBEsol": 0.45}, "shift_from_the_mean_line_of_all_its_sites_eV": {"r²SCAN": 0.45, "HSE06": 0.5, "PBEsol": 0.43}, "agreement_between_methods": "The three methods agree on the sign. They span 0.08 eV, or 16% of their mean size.", "parts_in_r²SCAN_eV": {"initial_state": 0.51, "screening": -0.03}, "alignment_and_images_included_in_r²SCAN_eV": 0.3, "reference_sites_in_r²SCAN": [{"share": 0.25, "neighbours": "6 O at 2.12 Å", "Bader_charge_e": 2.08, "shift_from_the_mean_eV": 0.07}, {"is_this_atom's": true, "share": 0.75, "neighbours": "6 O at 2.08 to 2.16 Å", "Bader_charge_e": 2.07, "shift_from_the_mean_eV": -0.02}]}], "structure_in_r²SCAN": {"shape": "One N lies between the sites, with 2 O at 1.27 to 1.28 Å. A 6-fold site of Sc is empty, 1.12 Å from the N. A 4-fold site of O is empty, 2.31 Å from the N. The two empty sites are 2.12 Å apart. The empty site of Sc is of kind 2 of 2, which has 6 O at 2.08 to 2.16 Å in the perfect crystal.", "largest_force_eV_per_Å": 0.02, "triplet_above_the_closed_shell_at_this_structure_and_k_point_eV": 2.06, "nearest_and_most_shifted_atoms": {"columns": "atom, x, y and z (Å from the defect's middle), Bader charge (e), and initial-state shift (eV; N 1s, O 1s and Sc 2p) from its own site in the perfect crystal, or for one of the defect's own atoms from its reference", "rows": ["N1 0.188 -0.305 0.913 +0.61 +9.36", "O2 -0.086 -1.459 1.357 -0.75 +4.18", "O3 1.282 0.173 1.362 -0.76 +4.16", "O4 1.975 0.665 -1.297 -1.33 -0.01", "Sc5 -2.372 1.933 0.370 +2.02 +0.51", "O6 -0.959 -1.837 -1.291 -1.33 -0.09", "Sc7 -1.931 -0.419 -2.289 +2.04 +0.20", "Sc8 0.728 1.875 -2.336 +2.03 +0.35", "O9 1.941 -2.310 -0.923 -1.30 -0.44", "O10 -3.182 0.449 -0.885 -1.40 +0.67", "O11 -0.394 0.464 -3.388 -1.40 +0.52", "O12 -0.726 2.702 1.233 -1.39 +0.80", "Sc13 0.511 1.968 2.800 +2.06 +0.58", "Sc14 -2.055 -0.906 2.847 +2.06 +0.56", "O15 -0.843 0.588 3.642 -1.38 +0.51", "Sc16 2.926 -0.968 -2.130 +2.08 +0.12", "Sc17 -4.337 -0.607 0.604 +2.08 +0.58", "O18 -3.446 3.251 1.442 -1.35 +0.65", "O19 1.866 2.821 -3.645 -1.35 +0.62", "O20 -0.406 3.276 3.985 -1.36 +0.63"]}, "references": {"N_O(-1)": "One N lies on a 4-fold site of O, with 4 Sc at 2.04 to 2.11 Å."}, "primitive_cell_Å": ["4.9169 4.9169 4.9169", "4.9169 -4.9169 -4.9169", "-4.9169 4.9169 -4.9169"], "supercell_matrix": [[1, 2, 1], [-2, -1, -1], [-1, 0, 1]], "nearest_image_Å": 13.9}, "run_times": ["r²SCAN relaxation in VASP, with core levels and a triplet's single point, 2 runs (159 to 160 atoms): 789 to 1,617 s each on 16 vCPUs (AMD EPYC, Intel Xeon).", "r²SCAN relaxation of the perfect cell in VASP, with core levels (160 atoms): 527 s on 16 vCPUs (AMD EPYC).", "r²SCAN single point in VASP, and its Bader charges in critic2, 3 runs (159 to 160 atoms): 238 to 413 s each on 16 vCPUs (AMD EPYC, Intel Xeon).", "r²SCAN single points without a core hole and with each, in VASP, from a semilocal warm-up, 4 runs (159 to 160 atoms): 602 to 4,334 s each on 16 vCPUs (AMD EPYC, Intel Xeon).", "HSE06 single point without a core hole, in VASP, from a semilocal warm-up, 2 runs (159 to 160 atoms): 1,832 to 2,347 s each on 16 vCPUs (Intel Xeon).", "HSE06 single point with a core hole, in VASP, from a semilocal warm-up, 5 runs (159 to 160 atoms): 1,421 to 2,953 s each on 16 vCPUs (AMD EPYC, Intel Xeon).", "PBEsol single points without a core hole and with each, in VASP, from a semilocal warm-up, 3 runs (159 to 160 atoms): 610 to 1,667 s each on 16 vCPUs (AMD EPYC, Intel Xeon).", "PBEsol single point without a core hole, in VASP, from a semilocal warm-up (160 atoms): 157 s on 16 vCPUs (AMD EPYC)."]}